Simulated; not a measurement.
{"title": "the first reaction of Cl₂ near the Ge–Si back bond of (*Ge)(*Si)(*SiH)GeH, on Si₀.₅Ge₀.₅(100)-(2×1), with one H on each dimer atom, at site 5", "sort": "an etchant's first reaction at a bond", "process": "chemical etching, by neutral molecules or atoms in a vacuum, with no ions, light or solvent", "equation": "the surface + Cl₂(g) → Cl (on a further Ge56) + Cl (on a further Si51), with the surface's Si51–Ge56 parted", "notation": "A star marks an atom that is bound to the rest of the solid, a dot a dangling bond, and (g) one molecule or atom in the gas.", "surface": "Si₀.₅Ge₀.₅(100)-(2×1), with one H on each dimer atom.", "molecules": ["Cl₂, chlorine"], "method": {"slab": "The slab was cut from the bulk crystal, with 7 atomic layers and an H-capped back. The lowest 2 layers and their H are held. For this record DFT relaxed all but the 32 held atoms of the slab's 80 (Ge₂₈Si₂₈H₂₄), in a periodic cell of 11.07 by 11.07 Å at 90° (1.22 nm²) that is 27.5 Å high. The cell's sides and the held atoms' places were set beforehand, with our DFT code, another plane-wave PAW code.", "dft": "Plane-wave PAW DFT in VASP 6.6.1, with a cutoff of 500 eV, a 2×2 mesh of k-points shifted from Γ by 0.5 and 0.5 of a step, Gaussian smearing of 0.01 eV and a dipole correction. Each gas is one molecule in a box, at the same cutoff. The PAW datasets are VASP's Cl_h, Ge_GW, Ge_d, H_GW and Si, whose projectors are applied in real space on slabs. Of an element's two, the one with the d shell as valence is for its atoms in the bonds that the search named, those that leave, those bound to N, O or F before the step, and a gas's. Structures were converged on r²SCAN+rVV10's own forces, to 0.03 eV/Å unless a doubt says otherwise, by our optimiser, in which a learned potential only chooses the next point. Each energy is then a single point from a fresh start, with its total moment held at a whole number. Where a closed shell on a slab had orbitals that polarise easily, or a narrow gap, a start with opposed moments was tried too, and a triplet if that won, if the gap was narrow or, in r²SCAN+rVV10, if one atom had filled and empty levels close together. A molecule with a small gap was tried at other total moments. Other methods began from r²SCAN+rVV10's moments, and on a slab kept an open shell's total. The lowest state is given, and that search can miss a lower one. The values in HSE06-D3(BJ), rev-vdW-DF2 and RPBE are such single points on r²SCAN+rVV10's structures, and not those methods' own minima or saddles. RPBE has no dispersion term, so can put a state that dispersion binds, as it does a large adsorbed molecule, far too high. Short launches in RPBE start each run, seed its spins, and print the charges of r²SCAN+rVV10's orbitals, which they then hold still. Their energies and forces, of which VASP can warn, aren't used. HSE06's exact exchange is on VASP's coarser grid (PRECFOCK = Fast), which by an estimate puts about 1% of such cases off by 0.02 to 0.05 eV, or over 10% of a small value.", "search": "Paths were searched with the potential PET-MAD (PET-MAD-S 1.6, learned from r²SCAN without spin), with D3(BJ) added. From 3 choices of reacting atoms it relaxed 98 poses with the bonds half made, tried to climb from 16 of them to saddles, and drove the bonds from 10 other starts, and found 9 paths, repeats included. The choices were of these sorts: end on; side on. 3 of the lowest paths were then tried in DFT. The record gives one that runs downhill from the gas if there is one, and otherwise the lowest, preferring those without side reactions. Each saddle has a negative curvature in DFT, and was followed down on both sides. A lower path, or another reaction altogether, may exist. Any barrier between the gas and the path's start wasn't searched for in DFT. Beside those counts, a second search from 34 new starts, with another learned potential, offered DFT no further path. Paths that begin after some other reaction were refused.", "zero_point_terms": "They are harmonic, from the vibrations of 8 atoms at and around the reacting bonds, with all the others held. DFT's are from central differences of 0.03 Å, which soften the turning of an X–H, so that a free H₂'s or HF's reads up to about 200i cm⁻¹. "}, "known_errors": ["Where 17 saddles from the same search were set against experiments, mostly for small molecules on silicon and metals, r²SCAN+rVV10's energy from the gas was off by 0.38 eV on average (70% of their mean size), and too low in 16. Against seven measured activation energies of eliminations from silanes, halodisilanes and germanes in the gas, r²SCAN+rVV10 with zero-point terms was off by 0.18 eV on average (8%), and missed our mark on the changes between like reactions (0.28 eV off, or about 100% of their mean size). On those molecules ωB97M-V (7%) and CCSD(T) (5%) met our marks. The highest step of one atom's removal didn't predict the measured activation energies of eight whole etches of Si and SiO₂, and missed our mark. Three of those, all by halogens or their atoms, had a stage for which no path to a stable product was found, and the other five were off by 0.8 eV on average (about 80%). These checks, and any counts of repeated searches, are from calculations in our DFT code, another code. The quickest 26 of 28 steps that were searched afresh in both codes had the same sort of outcome, though in one a search found only a part of the path. Their r²SCAN+rVV10 barriers and other energies differed by a mean 0.018 eV (under 2%), and by at most 0.05 eV but for two reaction energies (0.13 and 0.28 eV), whose searches probably found different products. The other 2 weren't compared.", "In a random 44 steps with a whole barrier, a harder search from another seed moved that by a mean 0.04 eV (3%), and lowered no highest saddle by over 0.05 eV, but in two it found only a barrier 0.3 or 0.5 eV (5 or 48%) higher. Of eight with a partial or stray path, it lowered one by 1.05 eV (75% of those barriers' mean). Of 11 with no barrier, it gave a saddle in one. ", "Energies are electronic ones, extrapolated to no smearing, with no zero-point, thermal or entropy terms and no spin–orbit coupling. They hold for this slab and coverage, and the slab's size wasn't varied for this case.", "Only this bond was searched, so the etchant may react more easily at another. "], "doubts": ["The alloy is one random arrangement, with each layer half Ge and every dimer Si–Ge, whereas Ge gathers at a real face.", "Some of these results are doubtful; see the notes after them."], "reacting_bonds": {"mechanism_searched": "A search for the cleavage of just this bond found no path from the whole etchant and surface. So this one asked only for one Cl–Cl bond's parting beside it, and the equation tells what followed.", "how_the_search_began": "end on", "bonds_to_break": ["Cl81–Cl82"], "pairs_that_the_search_drew_together": ["Ge54–Cl81"]}, "outcome": "One saddle was found on the path.", "values": [{"quantity": "barrier", "definition": "The energy of the saddle less that of the adsorbed complex. The path itself starts 0.05 eV above the latter, and no barrier between those two was calculated.", "eV": {"r²SCAN+rVV10": 0.36, "HSE06-D3(BJ)": 0.56, "rev-vdW-DF2": 0.25, "RPBE": 0.41}}, {"quantity": "saddle's energy from the gas", "definition": "The energy of the saddle less that of the reactants apart. It's negative where the saddle lies below the gas's level.", "eV": {"r²SCAN+rVV10": 0.06, "HSE06-D3(BJ)": 0.28, "rev-vdW-DF2": -0.08, "RPBE": 0.49}}, {"quantity": "reverse barrier", "definition": "The energy of the saddle less that of the path's end.", "eV": {"r²SCAN+rVV10": 3.25, "HSE06-D3(BJ)": 3.43, "rev-vdW-DF2": 2.86, "RPBE": 2.79}}, {"quantity": "largest rise", "definition": "Each method's own largest rise from one state to a later one, between the reactants and the products, among the states that it calculated. In r²SCAN+rVV10 it's from the adsorbed complex to the saddle.", "eV": {"r²SCAN+rVV10": 0.36, "HSE06-D3(BJ)": 0.56, "rev-vdW-DF2": 0.25, "RPBE": 0.49}}, {"quantity": "adsorption energy", "definition": "The energy of the adsorbed complex less that of the reactants apart. It's negative where the gas binds, before it reacts. Only places near the reacting sites were searched.", "eV": {"r²SCAN+rVV10": -0.3, "HSE06-D3(BJ)": -0.28, "rev-vdW-DF2": -0.34, "RPBE": 0.08}}, {"quantity": "reaction energy", "definition": "The energy of the path's end less that of the reactants apart. It's negative where the step releases energy. The product is the minimum in which this path ends, and may not be the lowest.", "eV": {"r²SCAN+rVV10": -3.19, "HSE06-D3(BJ)": -3.16, "rev-vdW-DF2": -2.95, "RPBE": -2.3}}], "states": {"about": "All of these are r²SCAN+rVV10's, unless a key names another method. An atom's number is its place in the cell, and a bonded neighbour is any atom within about 1.3 times the sum of the covalent radii, which at a saddle can be a mere contact. Energies count from the surface before the step, with any arriving gas far away. An imaginary wavenumber is from DFT's curvature along a direction that the optimiser's model gave, so its size is roughly a lower limit. Stiff vibrations are the harmonic ones above 1300 cm⁻¹, of the atoms around the reacting bonds alone. A slab's gap and edges are those of the whole thin slab at its k-points, surface states and underside included, so they aren't the material's own. Those points omit Γ, so they can overstate even the slab's gap, and serve only to compare states. Where a molecule has no bound empty level, its LUMO is a state of its box. The dipole is the whole cell's, and is positive where its positive end is on top. Bader's charges are left out where their basins were doubtful, and on a slab with covalent bonds between like atoms, where their signs can mislead. Hirshfeld's are on another scale, and are usually several times smaller. ", "in_order": [{"state": "the surface before the step", "is": "a minimum", "stiff_vibrations_per_cm": [2058, 2155], "bonded_neighbours_Å": {"Ge54": "H78 1.54, Si43 2.40, Si55 2.46, Ge46 2.44"}, "hirshfeld_charges_e": {"Ge54": 0.06}, "gap_eV": {"r²SCAN+rVV10": 1.68, "HSE06-D3(BJ)": 2.07}, "band_edges_from_the_vacuum_eV": {"r²SCAN+rVV10": {"highest_filled": -5.06, "lowest_empty": -3.38}, "HSE06-D3(BJ)": {"highest_filled": -5.24, "lowest_empty": -3.17}}, "dipole_e_Å": 0.01}, {"state": "the arriving gas", "is": "a molecule of Cl₂", "lengths_Å": {"Cl81–Cl82": 1.99}, "bonded_neighbours_Å": {"Cl81": "Cl82 1.99", "Cl82": "Cl81 1.99"}, "hirshfeld_charges_e": {"Cl81": 0.0, "Cl82": 0.0}, "homo_lumo_gap_eV": {"r²SCAN+rVV10": 3.5, "HSE06-D3(BJ)": 4.8}}, {"state": "the adsorbed complex", "is": "a minimum off the path, the lowest that was found with the gas whole, which may lie at another site", "energy_eV": -0.3, "lengths_Å": {"Cl81–Cl82": 2.07, "Cl81–H78": 1.99, "Cl81–Ge54": 3.26}, "stiff_vibrations_per_cm": [1814, 2161], "bonded_neighbours_Å": {"Ge54": "H78 1.57, Si43 2.39, Si55 2.46, Ge46 2.44", "H78": "Ge54 1.57", "Cl81": "Cl82 2.07", "Cl82": "Cl81 2.07"}, "hirshfeld_charges_e": {"Ge54": 0.06, "H78": -0.06, "Cl81": 0.02, "Cl82": -0.05}, "gap_eV": {"r²SCAN+rVV10": 1.17, "HSE06-D3(BJ)": 1.74}, "dipole_e_Å": -0.22}, {"state": "the path's start", "is": "a minimum", "energy_eV": -0.25, "lengths_Å": {"Cl81–Cl82": 2.03, "Ge54–Cl81": 4.11}}, {"state": "the saddle", "is": "a saddle", "energy_eV": 0.06, "lengths_Å": {"Cl81–Cl82": 2.27, "Ge54–Cl81": 3.39}, "stiff_vibrations_per_cm": [2102, 2186], "bonded_neighbours_Å": {"Ge54": "H78 1.53, Si43 2.40, Si55 2.46, Ge46 2.43", "Cl81": "Cl82 2.27, Si51 2.58, Ge56 2.71", "Cl82": "Cl81 2.27"}, "hirshfeld_charges_e": {"Ge54": 0.05, "Cl81": 0.03, "Cl82": -0.18}, "gap_eV": {"r²SCAN+rVV10": 0.88, "HSE06-D3(BJ)": 1.27}, "dipole_e_Å": -0.56, "other_bonds_since_the_reactants": "Si51–Cl81 and Ge56–Cl81 formed"}, {"state": "the path's end", "is": "a minimum", "energy_eV": -3.19, "lengths_Å": {"Cl81–Cl82": 3.26, "Ge54–Cl81": 4.52}, "stiff_vibrations_per_cm": [2075, 2170], "bonded_neighbours_Å": {"Ge54": "H78 1.54, Si43 2.40, Si55 2.46, Ge46 2.45", "Cl81": "Ge56 2.18", "Cl82": "Si51 2.06"}, "hirshfeld_charges_e": {"Ge54": 0.06, "Cl81": -0.15, "Cl82": -0.1}, "gap_eV": {"r²SCAN+rVV10": 1.7, "HSE06-D3(BJ)": 2.09}, "dipole_e_Å": -0.26, "other_bonds_since_the_reactants": "Si51–Cl82 and Ge56–Cl81 formed, and Si51–Ge56 parted"}]}, "structures": {"about": "Positions in Å of the reacting groups and the atoms that hold them, with the vacuum along +z. The minima and saddles are r²SCAN+rVV10's. The slab is periodic in its plane, so two bonded atoms may be printed a cell apart.", "the path's start": "Si43 4.08 9.78 13.85; Ge46 1.29 6.99 13.95; Si51 5.01 11.52 15.12; Ge54 2.26 8.88 15.15; Si55 0.49 10.59 15.09; Ge56 3.28 13.24 15.13; H78 2.66 8.54 16.59; Cl81 2.54 11.82 18.01; Cl82 2.06 10.33 19.29", "the saddle": "Si43 4.08 9.76 13.88; Ge46 1.28 6.98 13.93; Si51 5.06 11.42 15.23; Ge54 2.26 8.84 15.15; Si55 0.51 10.57 15.11; Ge56 3.17 13.37 15.20; H78 2.64 8.44 16.58; Cl81 3.27 11.43 17.08; Cl82 2.30 10.33 18.81", "the path's end": "Si43 4.10 9.72 13.88; Ge46 1.29 7.00 13.93; Si51 5.86 10.66 15.13; Ge54 2.26 8.88 15.16; Si55 0.50 10.60 15.10; Ge56 2.54 13.94 15.18; H78 2.64 8.53 16.61; Cl81 3.41 12.89 16.89; Cl82 5.76 10.65 17.19"}, "notes_on_the_results": {"doubts": ["By the path's end, Si51–Ge56 parted too. The search didn't ask for that, and the energies include it."]}, "run_times": ["search for the step's paths with the learned potential PET-MAD and D3(BJ), 2 runs (82 atoms): 1,563 to 4,903 s each on 16 vCPUs (AMD EPYC, Intel Xeon).", "starts for a second search with the learned potential PET-MAD and D3(BJ), 2 runs (82 atoms): 153 to 362 s each on 8 vCPUs (AMD EPYC, Intel Xeon).", "searches for saddles and their ends with a learned potential, and not DFT, 2 runs (82 atoms): 45 to 126 s each on one shared H100.", "search for the lowest product with the learned potential PET-MAD and D3(BJ) (82 atoms): 152 s on 16 vCPUs (AMD EPYC).", "r²SCAN+rVV10 relaxation in VASP, with the learned potential PET-MAD choosing the steps, 7 runs (80 to 82 atoms): 278 to 1,202 s each on 32 vCPUs (AMD EPYC, Intel Xeon).", "r²SCAN+rVV10 single point in VASP, after a rough start in RPBE, 10 runs (80 to 82 atoms): 232 to 2,013 s each on 32 vCPUs (AMD EPYC, Intel Xeon).", "r²SCAN+rVV10 relaxation of a molecule in VASP, with the learned potential PET-MAD choosing the steps (2 atoms): 92 s on 8 vCPUs (AMD EPYC).", "r²SCAN+rVV10 single point of a molecule in VASP, after a rough start in RPBE (2 atoms): 130 s on 8 vCPUs (AMD EPYC).", "rev-vdW-DF2 single point of a molecule in VASP, after a rough start in RPBE (2 atoms): 137 s on 8 vCPUs (AMD EPYC).", "RPBE single point of a molecule in VASP, after a rough start in RPBE (2 atoms): 50 s on 8 vCPUs (AMD EPYC).", "HSE06-D3(BJ) single point of a molecule in VASP, after a rough start in RPBE (2 atoms): 31 s on 8 vCPUs (AMD EPYC).", "rev-vdW-DF2 single point in VASP, after a rough start in RPBE, 6 runs (80 to 82 atoms): 304 to 1,176 s each on 16 vCPUs (AMD EPYC, Intel Xeon).", "RPBE single point in VASP, after a rough start in RPBE, 6 runs (80 to 82 atoms): 134 to 326 s each on 16 vCPUs (AMD EPYC).", "HSE06-D3(BJ) single point in VASP, after a rough start in RPBE, 6 runs (80 to 82 atoms): 952 to 4,922 s each on 32 vCPUs (AMD EPYC, Intel Xeon).", "r²SCAN+rVV10 force constants by finite differences in VASP, 6 runs (80 to 82 atoms): 3,546 to 7,121 s each on 32 vCPUs (AMD EPYC, Intel Xeon).", "r²SCAN+rVV10 force constants by finite differences in VASP (2 atoms): 271 s on 8 vCPUs (AMD EPYC).", "r²SCAN+rVV10 search for saddles and their ends in VASP, with the learned potential PET-MAD choosing the steps (82 atoms): 10,765 s on 32 vCPUs (AMD EPYC).", "search for open lines to the bond with the learned potential PET-MAD and D3(BJ) (82 atoms): 257 s on 16 vCPUs (Intel Xeon).", "search for an intact product with the learned potential PET-MAD and D3(BJ) (82 atoms): 273 s on 16 vCPUs (AMD EPYC)."]}